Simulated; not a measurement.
{"formula": "Na(C2H5O2N)(NO3)", "space_group": "Cc", "property": "lattice thermal conductivity", "of": {"temperature_K": 600}, "method": {"name": "the phonons' Boltzmann equation with three-phonon, four-phonon and isotope scattering, and wave-like tunnelling between branches, on forces from r²SCAN", "program": "The DFT code, phono3py 4.13 and FourPhonon 1.3, with our own scripts for the force constants", "known_error": "In our tests near 300 K, some in PBEsol, crystals that were too anharmonic for this method or had imaginary modes came out at 0.3 to 4 times the measured value."}, "notes": ["An element's sites are numbered in the order in which the structure lists them.", "Wavevectors q are in the reciprocal axes of the conventional cell.", "The remaining notes are on the crystal's structure and ground state.", "The gap in r²SCAN is typically 20 to 30% too narrow, by our tests."], "caution": "Some of these results are doubtful; see the notes after them.", "values": {"conductivity_W_per_m_K": null}, "structure": {"cell": {"a": 14.257, "b": 5.23, "c": 9.041, "beta": 119.05}, "sites": [["Na", "4a", 0, 0.2454, 0], ["C", "4a", 0.2216, 0.3073, 0.7894], ["C", "4a", 0.2416, 0.4084, 0.2853], ["O", "4a", 0.0083, 0.0333, 0.277], ["O", "4a", 0.1835, 0.2959, 0.1479], ["O", "4a", 0.3158, 0.3088, 0.4169], ["O", "4a", 0.4831, 0.2378, 0.9551], ["O", "4a", 0.4901, 0.0542, 0.7456], ["N", "4a", 0.2855, 0.1978, 0.9607], ["N", "4a", 0.4938, 0.2529, 0.8253], ["H", "4a", 0.1369, 0.271, 0.7438], ["H", "4a", 0.2436, 0.2099, 0.7039], ["H", "4a", 0.2473, 0.2233, 0.0324], ["H", "4a", 0.2989, 0.0034, 0.9513], ["H", "4a", 0.3584, 0.2875, 1.0208]], "relaxed_in": "r²SCAN", "starting_structure": "a measured one from the Crystallography Open Database"}, "ground_state": {"method": "r²SCAN", "program": "dft", "energy_above_hull_meV_per_atom": 343, "magnetic_order": "none"}, "notes_on_the_results": {"notes": ["The conductivity isn't settled, since at 600 K the calculated widths of its phonons are on average 71.6% of their frequencies, counting none as over 100%, and we trust this perturbation theory only up to 8%. Without four-phonon scattering, whose calculated rates are unsure once they are so high, the mean width would be 31.8%. The fitted force constants give no imaginary phonon.", "The solution itself came to 4.92 W/(m K), as a mean over directions. That and the figures below may be far off, and count as no values. In our tests, crystals that were too anharmonic mostly came out at 0.4 to 0.9 times their measured conductivities, but CuI at 4 times. The force constants were fitted to the forces in 142 randomly displaced supercells, with Born charges found by perturbation theory with r²SCAN.", "By direction, the solution came to 5.34 W/(m K) along a, 4.20 along b and 5.74 along c, and its principal values are 4.20, 4.71 and 5.86. The lowest lies along b.", "The heat capacity is 2.83 MJ/(m³ K). In displacements as large as classical thermal motion's, the cubic forces are 19% of the harmonic ones. The strongest bonds set that figure, which says little of a loosely held atom. Over all the modes, most of which carry little heat, the phonons' widths are on average 71.6% of their frequencies, and would be 31.8% without four-phonon scattering. Four-phonon collisions make 84% of the scattering of those that carry the heat.", "Half of the heat is carried by phonons below 308 cm⁻¹, and nine tenths below 913, in a spectrum that reaches 3425 and whose widest gap runs from 1669 to 2953. Half is carried by free paths of over 0.04 nm, in modes that hold 3.2% of the heat capacity. Half is carried by phonons that are faster than 1.7 km/s, and half by those that live longer than 0.03 ps. These medians follow whichever modes still carry the heat, so more scattering can raise them.", "By frequency, in steps of 200 cm⁻¹ from zero, the shares of the heat are 28, 53, 2, 3, 5, 1, 1 and 3%, with 4% above 1600. By branch, counted from the lowest at each wavevector, the first 6 carry 2, 5, 0, 5, 0 and 0%, and the other 84 together 86%.", "These are the 8 modes with the largest shares of the heat on this mesh of 210 wavevectors, each with its number of equivalent wavevectors, its frequency, speed and lifetime, and their joint share: branch 4 at q = (0, 0, 1/5), ×2, 31 cm⁻¹, 3.0 km/s, 0.06 ps, 1.9%; branch 4 at q = (1/3, 0, 0), ×2, 36 cm⁻¹, 3.7 km/s, 0.04 ps, 1.8%; branch 2 at q = (1/3, 0, −1/5), ×2, 18 cm⁻¹, 1.9 km/s, 0.12 ps, 1.8%; branch 2 at q = (0, 0, 1/5), ×2, 18 cm⁻¹, 2.0 km/s, 0.10 ps, 1.4%; branch 1 at q = (1/3, 0, −1/5), ×2, 16 cm⁻¹, 1.9 km/s, 0.08 ps, 1.1%; branch 33 at q = (1/3, 2/7, 0), ×4, 320 cm⁻¹, 2.0 km/s, 0.05 ps, 0.9%; branch 4 at q = (1/3, 0, −1/5), ×2, 34 cm⁻¹, 3.1 km/s, 0.03 ps, 0.9%; branch 34 at q = (1/3, 3/7, 0), ×4, 318 cm⁻¹, 2.8 km/s, 0.02 ps, 0.9%. The modes nearest Γ also stand for the longer waves that the mesh misses, so their shares, and those of the lowest frequencies, depend on the mesh. The four-phonon rates are sampled at random, so the lifetime and share of a mode that is scattered mostly that way can be far off.", "It would be 2% higher without four-phonon scattering, the same with one isotope of each element, and the same by relaxation times, which treat every collision as resisting the flow. Tunnelling between modes gives 100% of it, or 4.9 W/(m K), which is left out of the shares of the heat above. In grains of 100 nm, whose walls scatter every phonon, it is 4.92 W/(m K), or 100% as much. That includes 4.9 W/(m K) of tunnelling, which was calculated again with the walls' scattering added to the modes' widths. Of the heat in those grains, tunnelling aside, half is carried below 308 cm⁻¹ and nine tenths below 913, and the lowest three branches carry 8%. With tunnelling, the conductivity within such a grain is 5.34 W/(m K) along a, 4.20 along b and 5.74 along c. Tunnelling isn't calculated again for the mean values without four-phonon scattering and with one isotope of each element, but is held at 4.9 W/(m K).", "By the fitted force constants, the lowest optical mode at Γ is 31 cm⁻¹, with 89% of its kinetic energy on O (30% on O1 and 30% on O4); and the lowest mode of the waves that double the cell, at the zone-boundary point q = (1, 0, 0), is 18 cm⁻¹, with 88% of its kinetic energy on O (33% on O4 and 28% on O1). Under 40 cm⁻¹ the fit can be off by tens of cm⁻¹, and can hide a weak instability. A mode can be low because its atoms are heavy, so these shares needn't show which atom is held most loosely.", "At 600 K its phonons are strongly damped. Heat then also shifts their frequencies, which is left out, and can change the value by a third or more. The widths and the four-phonon share may be too high, and the conductivity too low, since the crystal has stiff bonds, with phonons up to 3425 cm⁻¹, and where such bonds swing, as in a molecular ion, this method can overstate four-phonon scattering. Hydrogen's zero-point motion is large, and its effect on the force constants is left out. In our test, r²SCAN gave LiH 1.5 times its measured conductivity, and NaH 3 times a pressed pellet's.", "In its harmonic spectrum, by frozen waves, a mode at Γ or on the zone's boundary is too soft, beside the calculation's noise, to be sure of its frequency or that it's real."]}, "run_times": {"this_property": ["Drawing of randomly displaced supercells: 8 s on 4 vCPUs (AMD EPYC).", "r²SCAN single point, 146 runs: from 4 s (90 atoms, 4 k-points) to 18 s (150 atoms, 2×2×2 k-mesh) on 16 vCPUs (AMD EPYC), summing to 25 min.", "r²SCAN DFPT permittivity and Born charges with their ground state (30 atoms, 36 k-points, further k-points of its own for the field's response): 13 s on 16 vCPUs (AMD EPYC).", "phono3py and FourPhonon, phonon Boltzmann transport with three-phonon scattering and randomly sampled four-phonon processes, after a fit of force constants to given forces (30 atoms, 210 three-phonon q-points): 22 min on 32 vCPUs (AMD EPYC).", "Together these used 18 vCPU-hours."]}}